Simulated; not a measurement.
{"title": "Selective deposition: a molecule's loss from a full layer of SiMe₃(NMe₂) [(dimethylamino)trimethylsilane] on a disordered RuO₂ layer on Ru(0001), with 3.8 OH per nm² (a model of ruthenium's native oxide), by H₂ [hydrogen]", "notation": "A star marks what is bound to the surface. Where an atom or a bond is called the face's, it may be the layer's.", "scope": "Only a few sorts of loss were searched, and “the by-product” is whatever leaves the layer. The co-reactant has to react within the layer. Any that splits elsewhere on the metal and diffuses in is left out. No other isomer of what leaves was searched.", "series": [{"series": "Selective deposition: a molecule's loss from a layer of SiMe₃(NMe₂) [(dimethylamino)trimethylsilane] on each surface, by H₂ [hydrogen]", "what_changes": "the surface"}, {"series": "Selective deposition: a molecule's loss from a layer of each inhibitor on a disordered RuO₂ layer on Ru(0001), with 3.8 OH per nm² (a model of ruthenium's native oxide), by H₂ [hydrogen]", "what_changes": "the inhibitor"}, {"series": "Selective deposition: a molecule's loss from a layer of SiMe₃(NMe₂) [(dimethylamino)trimethylsilane] on a disordered RuO₂ layer on Ru(0001), with 3.8 OH per nm² (a model of ruthenium's native oxide), by each co-reactant", "what_changes": "the co-reactant"}], "method": {"slab": "The slab has 3 atomic layers of the metal, of which the lowest is held at the bulk's places, under 16 formula units of RuO₂ that a learned potential cooled from 1400 K. r²SCAN+rVV10 chose the places of three split water molecules, and then relaxed shaken forms and the potential's annealed ones, until 60 further shakes gained under 0.02 eV. It carries a layer of SiC₃H₉ from SiMe₃(NMe₂), held by Si–O bonds, in place of some of the face's H (SiMe₃(NMe₂) + H* → SiC₃H₉* + C₂H₇N), with 4 in the cell, or 2.5 per nm². Learned potentials proposed that packing, and it's full by our own criterion. For each sort of loss up to three molecules were tried, from the half that the potential finds better held (or the nearest pairs, for a disulfide), and the easiest is given. A weaker one may go sooner, and the last ones later. For this record DFT relaxed all but the 25 held atoms of the slab's 180 (Ru₉₁Si₄C₁₂H₃₈O₃₅), in a periodic cell of 13.49 by 13.49 Å at 120° (1.57 nm²) that is 27.5 Å high.", "dft": "Plane-wave PAW DFT, with a cutoff of 540 eV (around which the plane waves fade out), the single k-point (0.25, 0.25), Gaussian smearing of 0.2 eV and a dipole correction. Each gas is one molecule in a box, at the same cutoff. Structures were converged on r²SCAN+rVV10's own forces, to 0.03 eV/Å unless a doubt says otherwise, by our optimiser, in which a learned potential only chooses the next point. Each energy is then a single point with a search for lower electronic states, magnetic ones included. The values in optB88-vdW, rev-vdW-DF2 and RPBE are such single points on r²SCAN+rVV10's structures, and not those methods' own minima or saddles. RPBE has no dispersion term, so can put a state that dispersion binds, as it does a large adsorbed molecule, far too high.", "search_for_poses": "The bound state is the lowest unreacted one that the searches for reactions met, so only places near the reacting sites were tried.", "search_for_reactions": "The sorts of reaction were chosen by rule, from the molecule's groups and the face's sites. Each was searched with the potential PET-MAD (PET-MAD-S 1.6, learned from r²SCAN without spin), with D3(BJ) added, from many docked starts at a few sites of each kind, by climbing from half-made bonds and by driving them. DFT followed the likeliest paths of the likeliest sorts, going by their tops and by how firmly their products are held. A product is its own path's, and a lower one may lie at another site. A saddle has a negative curvature in DFT, and was followed down on both sides. No barrier was searched for between the gas, the bound state and a path's own start. A lower path, or another reaction altogether, may exist.", "warnings": "The optimiser's points go through the program's interface for dynamics, which can warn of a trajectory's energy whenever the search jumps to an unrelated structure. A real change of electronic state at a given structure shows against its single point, and is then listed as a doubt.", "states": "All of these are r²SCAN+rVV10's, unless a key names another method. An atom's number is its place in the cell, and a bonded neighbour is any atom within about 1.3 times the sum of the covalent radii, which at a saddle can be a mere contact. Energies count from the surface before the step, with any arriving gas far away. An imaginary wavenumber is from DFT's curvature along a direction that the optimiser's model gave, so its size is a lower limit. Atoms' moments are Hirshfeld's. Where a molecule has no bound empty level, its LUMO is a state of its box. The dipole is the whole cell's, and is positive where its positive end is on top. Positions are those of the molecule and the atoms that hold it, with the vacuum along +z."}, "known_errors": ["This method's transition states missed our check against measurements: r²SCAN+rVV10 put 18 of 19, mostly of small molecules on silicon and metals, lower against the gas than experiments do, and was off by 0.38 eV on average (76% of their mean size, or 3.7 decades in a rate at 250 °C), and rev-vdW-DF2 by 0.30 eV (59%). A second check judged r²SCAN+rVV10's mean errors by pass marks that we fixed beforehand. Its measurements are mostly of small molecules, and its desorptions mostly of weakly bound ones, near 200 K. The 55 free-energy barriers to desorption from metals were 22% off, mostly too high, which passes, but is no better than guessing one value for all (rev-vdW-DF2 was 30% off, mostly too low, and misses). Without Au and Ag r²SCAN+rVV10's error is 32%, which would miss. The 31 on bare oxides and graphite were 18% off, which passes (rev-vdW-DF2 was 29% off, and misses). The 20 prefactors of desorption were 1.5 decades off, mostly too high, which only just passes, but is no better than guessing one value for all. The 16 free-energy barriers to a first reaction on metals were 26% off, mostly too low, which misses (rev-vdW-DF2 was 26% off, mostly too low, and misses). The 14 free-energy barriers to a layer's decomposition on metals were 51% off, mostly too high, which misses, and is no better than guessing one value for all (rev-vdW-DF2 was 50% off, and misses). The worst was four times too high, in a perfect layer that left its fragments no free site, and 3 more layers gave no value. The 10 chances that a precursor reacts at a collision were 4.2 decades off, too high in 8, which misses, and is no better than guessing one value for all (rev-vdW-DF2 was 4.0 decades off, too high in 8, and misses). About half of those references are our estimates from the dose that saturates a face, whereas the calculation is for its best site. The 12 chances that H₂ or CH₄ reacts at a collision with a metal were 1.6 decades off, too high in 12, which passes (rev-vdW-DF2 was 1.0 decades off, too high in 10, and passes). The 43 full layers' densities were 27% off, which misses. On metals the outcome was right for 42 of 43 molecules that react on heating, and 18 of 27 that leave whole, which misses. Another 5 of its slowest cases hadn't ended. No rate was checked for a precursor of Mo, Ru or Hf, on a native oxide, or for any precursor on a layer.", "Outside the rates, energies are electronic ones, extrapolated to no smearing, with no zero-point, thermal or entropy terms and no spin–orbit coupling. They hold for this slab and coverage, and the slab's size wasn't varied for this case.", "The layer is one small, perfect patch, and its neighbours' rearranging adds noise to every energy. A molecule beside a gap, a step or an earlier loss may go much sooner. One that has made further bonds to the face or to its neighbours, which this layer leaves out, may go much later.", "These are calculated steps on ideal slabs, and no forecast of whether or where a film grows, even where the methods agree. A rule that we built on such steps called 22 of 50 published cases of selective deposition rightly (44%), where always saying “no selectivity” gets 25."], "doubts": ["Some of these results are doubtful; see the notes after them."], "reactions": [{"sort": "the group's replacement by the co-reactant", "equation": "C₃H₉OSi* + H₂ → C₃H₁₀OSi + H*", "reacting_bonds": {"where_the_path's_search_began": "at a Ru atom bonded to five O, for the second molecule that was tried", "bonds_to_form": ["H182–O126"], "bonds_to_break": ["H181–H182"], "pairs_that_the_search_drew_together": ["H181–Ru88"], "bonds_free_to_break_or_stay": ["O126–Ru82", "O126–Ru88"]}, "outcome": "One saddle was found on the path.", "doubts": ["Some of these results are doubtful; see the notes after them."], "values": [{"quantity": "energy of the highest saddle, from the reactants apart", "eV": {"r²SCAN+rVV10": 0.23, "optB88-vdW": 0.24, "rev-vdW-DF2": 0.27, "RPBE": 0.35}, "agreement": "The slab's 3 methods with dispersion agree on the sign, and span 0.04 eV, or 17% of r²SCAN+rVV10's value. RPBE, without dispersion, has the same sign as r²SCAN+rVV10."}, {"quantity": "largest rise to a saddle on the path itself, between the two states that give it in r²SCAN+rVV10", "definition": "The energy of the saddle less that of the path's start. That minimum lies above the reactants apart, so the rise from the gas is larger.", "eV": {"r²SCAN+rVV10": 0.18, "optB88-vdW": 0.12, "rev-vdW-DF2": 0.13, "RPBE": -0.18}, "agreement": "The slab's 3 methods with dispersion span 0.06 eV, or 33% of r²SCAN+rVV10's value. RPBE, without dispersion, has the opposite sign to r²SCAN+rVV10."}, {"quantity": "reaction energy with all the products on the surface, from the reactants apart", "eV": {"r²SCAN+rVV10": -0.66, "optB88-vdW": -0.56, "rev-vdW-DF2": -0.62, "RPBE": -0.76}, "agreement": "The slab's 3 methods with dispersion agree on the sign, and span 0.10 eV, or 15% of r²SCAN+rVV10's value. RPBE, without dispersion, has the same sign as r²SCAN+rVV10."}, {"quantity": "reaction energy with the by-product in the gas, from the reactants apart", "eV": {"r²SCAN+rVV10": 0.86, "optB88-vdW": 0.95, "rev-vdW-DF2": 0.63, "RPBE": -1.07}, "agreement": "The slab's 3 methods with dispersion agree on the sign, and span 0.32 eV, or 37% of r²SCAN+rVV10's value. RPBE, without dispersion, has the opposite sign to r²SCAN+rVV10."}, {"quantity": "desorption energy of the by-product, which includes the surface's relaxation afterwards, with no barrier searched for", "eV": {"r²SCAN+rVV10": 1.52, "optB88-vdW": 1.51, "rev-vdW-DF2": 1.25, "RPBE": -0.31}, "agreement": "The slab's 3 methods with dispersion agree on the sign, and span 0.27 eV, or 18% of r²SCAN+rVV10's value. RPBE, without dispersion, has the opposite sign to r²SCAN+rVV10."}], "notes": ["Where two minima follow each other on the path, the saddle between them wasn't located. They can differ in conformation or in bonding.", "In optB88-vdW the atoms' moments differ much from r²SCAN+rVV10's in the surface before the step, the path's start, the saddle, the path's end and the surface after the step.", "In rev-vdW-DF2 the atoms' moments differ much from r²SCAN+rVV10's in the surface before the step, the path's start, the saddle, the path's end and the surface after the step.", "In RPBE the atoms' moments differ much from r²SCAN+rVV10's in the surface before the step, the path's start, the saddle, the path's end and the surface after the step."], "states": [{"state": "the path's start", "is": "a minimum", "energy_eV": 0.05, "lengths_Å": {"H182–O126": 3.92, "H181–H182": 0.75, "H181–Ru88": 3.39, "O126–Ru82": 2.15, "O126–Ru88": 2.12}, "bonded_neighbours_Å": {"Ru82": "O122 1.87, O99 2.01, O93 2.04, O126 2.15, O92 2.21, Ru60 2.71", "Ru88": "O120 1.92, O98 1.94, O119 2.02, O92 2.07, O126 2.12, Ru55 2.67, Ru56 2.77, Ru51 2.80", "O126": "Si168 1.68, Ru88 2.12, Ru82 2.15", "H181": "H182 0.75", "H182": "H181 0.75"}, "bader_charges_e": {"Ru82": 1.32, "Ru88": 1.38, "O126": -1.33, "H181": -0.02, "H182": 0.04, "sum over the atoms from the gas": 0.02}, "moments_muB": {"cell": -2.51, "Ru82": -0.41, "Ru88": -0.76, "O126": -0.02, "H181": 0.0, "H182": 0.0}, "work_function_eV": 4.9, "dipole_e_Å": 0.32}, {"state": "the saddle", "is": "a saddle", "energy_eV": 0.23, "lengths_Å": {"H182–O126": 3.13, "H181–H182": 0.75, "H181–Ru88": 3.18, "O126–Ru82": 2.02, "O126–Ru88": 2.65}, "angles_deg": {"H181–H182–O126": 118, "Ru82–O126–H182": 141, "Ru88–O126–H182": 70}, "imaginary_wavenumber_per_cm": 33, "bonded_neighbours_Å": {"Ru82": "O122 1.89, O93 2.01, O126 2.02, O99 2.03, O92 2.09, Ru60 2.75", "Ru88": "O120 1.91, O98 1.97, O119 2.00, O92 2.06, Ru55 2.61, Ru51 2.72, Ru56 2.72", "O126": "Si168 1.67, Ru82 2.02", "H181": "H182 0.75", "H182": "H181 0.75"}, "bader_charges_e": {"Ru82": 1.45, "Ru88": 1.27, "O126": -1.33, "H181": 0.02, "H182": -0.01}, "moments_muB": {"cell": -2.91, "Ru82": -0.65, "Ru88": -0.99, "O126": -0.06, "H181": 0.0, "H182": 0.0}, "work_function_eV": 4.99, "dipole_e_Å": 0.24}, {"state": "intermediate 1", "is": "a minimum", "energy_eV": 0.17, "lengths_Å": {"H182–O126": 3.06, "H181–H182": 0.75, "H181–Ru88": 3.03, "O126–Ru82": 1.95, "O126–Ru88": 3.15}, "other_bonds_since_the_reactants": "Ru55–O92 parted"}, {"state": "the path's end", "is": "a minimum", "energy_eV": -0.66, "lengths_Å": {"H182–O126": 0.98, "H181–H182": 2.55, "H181–Ru88": 1.59, "O126–Ru82": 2.12, "O126–Ru88": 3.43}, "bonded_neighbours_Å": {"Ru82": "O122 1.89, O93 2.02, O92 2.04, O99 2.04, O126 2.12, Ru60 2.76", "Ru88": "H181 1.59, O98 1.93, O120 1.95, O119 2.00, O92 2.10, Ru55 2.59, Ru56 2.76, Ru51 2.83", "O126": "H182 0.98, Si168 1.71, Ru82 2.12", "H181": "Ru88 1.59", "H182": "O126 0.98"}, "bader_charges_e": {"Ru82": 1.37, "Ru88": 1.18, "O126": -1.38, "H181": -0.11, "H182": 0.64}, "moments_muB": {"cell": 0.25, "Ru82": -0.47, "Ru88": 0.07, "O126": -0.01, "H181": 0.0, "H182": 0.0}, "work_function_eV": 4.74, "dipole_e_Å": 0.46, "other_bonds_since_the_reactants": "Ru55–O92 parted"}, {"state": "the surface after the step", "is": "a minimum", "lengths_Å": {"H181–Ru88": 1.61}, "bonded_neighbours_Å": {"Ru82": "O122 1.90, O92 2.01, O99 2.02, O93 2.02, Ru60 2.71, Ru65 3.09", "Ru88": "H181 1.61, O98 1.93, O120 1.94, O119 2.00, O92 2.11, Ru55 2.62, Ru56 2.77, Ru51 2.87", "H181": "Ru88 1.61"}, "bader_charges_e": {"Ru82": 1.17, "Ru88": 1.19, "H181": -0.14}, "moments_muB": {"cell": -0.55, "Ru82": -0.24, "Ru88": -0.04, "H181": 0.0}, "work_function_eV": 5.04, "cell's_moment_by_method_muB": {"r²SCAN+rVV10": 0.6, "rev-vdW-DF2": 0.0, "optB88-vdW": 0.3, "RPBE": 0.5}, "dipole_e_Å": 0.2, "other_bonds_since_the_reactants": "Ru55–O92 parted"}, {"state": "the leaving gas", "is": "a molecule of SiC₃H₁₀O", "lengths_Å": {"H182–O126": 0.96}, "bonded_neighbours_Å": {"O126": "H182 0.96, Si168 1.66", "H182": "O126 0.96"}, "bader_charges_e": {"O126": -1.43, "H182": 0.58}, "homo_lumo_gap_eV": {"r²SCAN+rVV10": 6.59}}], "positions_Å": {"the saddle": "Ru51 -5.43 12.49 10.24; Ru55 -4.04 10.11 10.06; Ru56 -2.71 12.55 10.11; Ru60 -1.33 10.09 10.19; Ru82 -0.67 10.49 12.82; Ru88 -3.95 11.48 12.29; O92 -2.51 10.06 11.93; O93 -0.14 12.28 12.06; O98 -5.49 12.71 12.26; O99 -1.30 8.71 13.56; O119 -5.40 10.25 12.91; O120 -2.74 12.93 12.02; O122 0.92 10.60 13.83; O126 -2.04 11.24 14.11; Si168 -2.22 10.73 15.68; C169 -0.56 10.52 16.51; H170 0.02 11.45 16.47; H171 -0.70 10.26 17.56; H172 0.04 9.74 16.04; C173 -3.18 12.05 16.59; H174 -4.20 12.15 16.21; H175 -2.68 13.02 16.50; H176 -3.23 11.79 17.65; C177 -3.18 9.12 15.82; H178 -3.99 9.06 15.09; H179 -3.66 9.06 16.80; H180 -2.55 8.24 15.70; H181 -4.44 13.83 14.37; H182 -3.74 13.80 14.65", "the surface after the step": "Ru60 -1.35 10.11 10.17; Ru65 1.25 10.03 10.16; Ru82 -0.46 10.38 12.71; Ru88 -3.96 11.40 12.34; O92 -2.33 10.12 12.00; O93 -0.08 12.25 12.05; O99 -1.25 8.75 13.60; O122 1.09 10.62 13.77; H181 -3.35 11.20 13.81"}, "notes_on_the_results": {"doubts": ["Its top has no imaginary vibration among the atoms that were moved, so it's very flat, or needs more of the face to move.", "H181–H182 parted between intermediate 1 and the path's end, where no saddle was located, so the saddles given are those of other parts of the step."]}}], "other_sorts_that_were_searched": [{"sort": "the group's removal with the co-reactant", "equation": "C₃H₉Si* + H₂ → C₃H₁₀Si + H*", "outcome": "The potential ranked it behind those above, so DFT didn't follow it."}], "rates": {"about": "Rates are by transition-state theory, from each named method's energies on r²SCAN+rVV10's structures, with a value for each temperature. The spread is the range of the methods' logarithms. rev-vdW-DF2 and optB88-vdW are close kin, so their agreement shows little. Gases are ideal, with their translation, rigid rotation, symmetry number and spin. Calculated vibrations are r²SCAN+rVV10's harmonic ones, of the whole molecule and of the surface's light atoms that it engages. A small imaginary one counts as real, and any under 50 cm⁻¹ is raised to that. Estimated vibrations come from a rule of ours, which turns a gas's rigid motions into soft vibrations and is fitted to calculated ones, so their prefactors are only typical ones. On 919 calculated states, most of them outside that fit, it misses the free energy's thermal part by 12% on average (about 13-fold in a rate at 280 °C), and by far more with bulky ligands, so it's shifted to match a like calculated state where there is one. Every site is taken to cover 0.2 nm², to match the calculated one, to ignore its neighbours and to trap each molecule that strikes it while it's empty. Desorption follows from that by detailed balance. “At once” marks a constant over kT/h, about 10¹³ s⁻¹, where this theory fails and no spread is given. A reaction's rate is how fast an unreacted site is converted for good, if that were its only reaction. A layer's group that leaves as a molecule counts as lost only once it's in the gas. The rate includes the wait for a molecule, so it can't exceed the collisions, and methods that all reach that limit may still differ on the barrier. Tunnelling, other conformers and a weakly bound molecule's free gliding are left out, so the spread isn't the whole error. These are single steps on an ideal face, and not rates of growth. An estimate of a top's vibrations is raised by 0.07 eV at 500 K, which is the median excess of the calculated ones in like losses.", "celsius": [150, 250, 350, 450], "gas_pressure_Pa": 10, "log10_collisions_with_a_site_per_second": [5.3, 5.2, 5.2, 5.1], "reactions": [{"equation": "C₃H₉OSi* + H₂ → C₃H₁₀OSi + H*", "vibrations": "calculated and estimated", "log10_reverse_rate_constant_per_second": {"r²SCAN+rVV10": [2.6, 4.6, 6.0, 7.0], "rev-vdW-DF2": [2.7, 4.7, 6.0, 7.1], "optB88-vdW": [3.8, 5.5, 6.8, 7.7], "spread": [1.2, 0.9, 0.8, 0.7]}, "desorption_of_its_by_product": {"log10_prefactor_per_second_at_250_C": 18.4, "arrhenius_activation_energy_eV_at_250_C": {"r²SCAN+rVV10": 1.41, "rev-vdW-DF2": 1.14, "optB88-vdW": 1.39}, "log10_rate_constant_per_second": {"r²SCAN+rVV10": [1.7, 4.9, 7.0, 8.6], "rev-vdW-DF2": [4.9, 7.5, 9.2, 10.5], "optB88-vdW": [1.8, 5.0, 7.2, 8.7], "spread": [3.2, 2.6, 2.2, 1.9]}}, "log10_chance_that_a_colliding_molecule_reacts_before_it_leaves": {"r²SCAN+rVV10": [-7.5, -5.8, -5.0, -4.5], "rev-vdW-DF2": [-7.0, -6.0, -5.3, -4.8], "optB88-vdW": [-8.5, -6.3, -5.2, -4.6], "spread": [1.5, 0.5, 0.3, 0.3]}, "log10_rate_per_site_per_second": {"r²SCAN+rVV10": [-2.2, -0.6, 0.2, 0.7], "rev-vdW-DF2": [-1.7, -0.8, -0.1, 0.4], "optB88-vdW": [-3.3, -1.1, 0.0, 0.6], "spread": [1.6, 0.5, 0.3, 0.3]}}]}, "notes_on_the_results": {"doubts": ["This is one patch of 1.6 nm², whose sites differ from each other and from other patches', and it has many forms of much the same energy. Its thickness and oxygen content were set, and not calculated. In r²SCAN+rVV10 some of its Ru have weak moments, which weren't checked against a measurement.", "The layer is crowded, in that its weakest molecule gains 0.6 eV less than a lone one in r²SCAN+rVV10. Any one molecule's loss can relieve that, so a fast loss may only thin the layer.", "No bound state of the whole molecule was found."]}, "run_times": ["r²SCAN+rVV10 relaxation, with the learned potential PET-MAD choosing the steps (180 atoms): 1,370 s on 16 vCPUs (AMD EPYC).", "r²SCAN+rVV10 single point, with a search for lower electronic states, 10 runs (167 to 182 atoms): 1,164 to 4,467 s each on 16 vCPUs (AMD EPYC, Intel Xeon).", "r²SCAN+rVV10 relaxation of a molecule in the DFT code, with the learned potential PET-MAD choosing the steps, 2 runs (2 to 15 atoms): 13 to 64 s each on 8 vCPUs (AMD EPYC, Intel Xeon).", "r²SCAN+rVV10 single point of a molecule in the DFT code, with a search for lower electronic states, 2 runs (2 to 15 atoms): 18 to 84 s each on 8 vCPUs (AMD EPYC, Intel Xeon).", "search for the step's paths with the learned potential PET-MAD and D3(BJ), 2 runs (182 atoms): 2,242 to 5,597 s each on 32 vCPUs (AMD EPYC, Intel Xeon).", "a run of the DFT code that needed more memory, 16 runs (167 to 182 atoms): 1,246 to 7,860 s each on 16 vCPUs (AMD EPYC, Intel Xeon).", "r²SCAN+rVV10 search for saddles and their ends in the DFT code, with the learned potential PET-MAD choosing the steps (182 atoms): 23,727 s on 32 vCPUs (Intel Xeon).", "r²SCAN+rVV10 relaxation, with the learned potential PET-MAD choosing the steps, 5 runs (167 to 182 atoms): 1,485 to 2,984 s each on 32 vCPUs (AMD EPYC, Intel Xeon).", "anneals by molecular dynamics, and relaxations with a learned potential, and not DFT (167 atoms): 81 s on one shared H100.", "rev-vdW-DF2 single point of a molecule in the DFT code, with a search for lower electronic states, 2 runs (2 to 15 atoms): 10 to 25 s each on 8 vCPUs (AMD EPYC).", "optB88-vdW single point of a molecule in the DFT code, with a search for lower electronic states, 2 runs (2 to 15 atoms): 10 to 25 s each on 8 vCPUs (AMD EPYC).", "RPBE single point of a molecule in the DFT code, with a search for lower electronic states, 2 runs (2 to 15 atoms): 6 to 17 s each on 8 vCPUs (AMD EPYC).", "rev-vdW-DF2 single point, with a search for lower electronic states (180 atoms): 1,715 s on 16 vCPUs (Intel Xeon).", "optB88-vdW single point, with a search for lower electronic states (180 atoms): 1,580 s on 16 vCPUs (Intel Xeon).", "RPBE single point, with a search for lower electronic states (180 atoms): 1,010 s on 16 vCPUs (AMD EPYC).", "rev-vdW-DF2 single points on 4 structures in the DFT code, with a search for lower electronic states (182 atoms): 2,253 s on 16 vCPUs (AMD EPYC).", "optB88-vdW single points on 4 structures in the DFT code, with a search for lower electronic states (182 atoms): 4,871 s on 16 vCPUs (Intel Xeon).", "RPBE single points on 4 structures in the DFT code, with a search for lower electronic states (182 atoms): 3,130 s on 16 vCPUs (AMD EPYC).", "r²SCAN+rVV10 force constants by finite differences in the DFT code, 10 runs (167 to 182 atoms): 1,189 to 8,195 s each on 32 vCPUs (AMD EPYC, Intel Xeon).", "r²SCAN+rVV10 force constants by finite differences in the DFT code, 2 runs (2 to 15 atoms): 25 to 468 s each on 8 vCPUs (AMD EPYC)."]}